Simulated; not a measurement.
{"formula": "YbO", "space_group": "Fm-3m", "property": "plasma frequency and Fermi velocity", "method": {"name": "r²SCAN", "program": "The DFT code and BoltzTraP2 26.3.1", "known_error": "In our tests on 28 metals, its plasma frequencies missed the measured ones by 13% in the median and were mostly too high, most of all in the magnets Fe and FeSn, at 1.7 and 2.6 times the measured."}, "notes": ["BoltzTraP2 interpolated the bands from 220 irreducible k-points. The sums over the Fermi surface are at 300 K, without spin–orbit coupling. The plasma frequency is Drude's, unscreened. All electrons are taken to have one mean free path λ, which isn't calculated. Correlations that make electrons heavier are left out.", "The remaining notes are on the crystal's structure and ground state.", "r²SCAN binds trivalent Yb too weakly, by about 0.6 eV for each Yb atom beyond its usual error, and divalent YbCl₂ by 0.4, in our tests against measurement."], "caution": "Some of these results are doubtful; see the notes after them.", "structure": {"cell": {"a": 4.771}, "sites": [["Yb", "4a", 0, 0, 0], ["O", "4b", 0.5, 0.5, 0.5]], "relaxed_in": "r²SCAN", "starting_structure": "a measured one from the Crystallography Open Database"}, "values": {"plasma_frequency_eV": 1.24, "rms_fermi_velocity_1e5_m_per_s": 1.3, "resistivity_times_mean_free_path_1e-16_ohm_m2": 56.6}, "measured": ["The measured band gap is 0.25 eV, at an unstated temperature, by optical absorption, on an epitaxial film, taken here to be of the form with space group Fm-3m (Yamamoto et al., Applied Physics Letters, 2019).", "A measured gap includes the effects of vibrations and of spin–orbit coupling, which usually narrow it, and an optical one is lower again by the exciton's binding. Where the gap is indirect, a value that isn't said to be direct or indirect may be the lowest direct gap."], "ground_state": {"method": "r²SCAN", "program": "dft", "energy_above_hull_meV_per_atom": 0, "magnetic_order": "none"}, "notes_on_the_results": {"notes": ["A gap has been measured in this crystal, though the bands that are used here have none. So it may really be no metal, and the results hold only for the calculated state.", "r²SCAN puts ytterbium's filled 4f states too high, so the real crystal may be a semiconductor, with no Fermi surface.", "The remaining notes are on the crystal's structure and ground state.", "Its volume ends 5% smaller than in the measured structure from which it began, which is beyond the usual error.", "r²SCAN puts ytterbium's filled 4f states too high, which often closes a gap. In that functional the crystal's electrons nearly fill whole bands, so the real one may well be a semiconductor.", "Spin–orbit coupling takes the ground state's density of states at the Fermi level from 0.51 to 0.26 per eV per atom. So large a change may come from a sharp peak, and is then unreliable."]}, "run_times": {"this_property": ["r²SCAN single point with band energies, 3 runs (2 atoms, 12×12×12 k-mesh): from 2 s (bands at 320 k-points) to 3 s (bands at 220 k-points) on 4 vCPUs (AMD EPYC), summing to 8 s.", "BoltzTraP2, band interpolation and Boltzmann transport, 2 runs (2 atoms, 8 bands): 22 s (104 irreducible k-points) and 23 s (220 irreducible k-points) on 4 vCPUs (AMD EPYC).", "Together these used 3.5 vCPU-minutes."]}}